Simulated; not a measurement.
{"formula": "V2Co9Pd", "space_group": "P4/mmm", "property": "optical response and colour of a metal", "method": {"name": "r²SCAN", "program": "dft", "known_error": "In our tests on 21 metals, its reflectance near 633 nm missed the measured one by 4 percentage points in the median, but by 19 to 28 in copper, TiN and AuAl₂, and in an earlier test by 38 in VN."}, "notes": ["The spectrum is that of independent particles, without local fields or spin–orbit coupling. The free electrons' damping isn't calculated, but taken as 0.1 eV. The transitions between bands are smeared by 0.1 eV, and their lifetimes, which would smooth peaks and dips, are left out.", "A reflectance is a flat surface's at normal incidence, and the colour is that of its mirror reflection in daylight. They and ε are means over polarisations. The film is free-standing and has that mean ε, and the sunlight is AM1.5G. The sphere is far smaller than the wavelength, and a value for a range is a mean over photon energy. The dip is the lowest clear local minimum from 390 to 750 nm, and its place is only rough.", "These are the figures of the magnetic order that is given, and can change much with that order. The plasma energy and colour can be far off if the moments are false.", "The lowest plasmon is taken as the first energy at which ε₁ rises through zero with an ε₂ under 2, or under 5 if that zero is sharp. The strongest peak of energy loss can lie far higher. Over 8 eV ε₁ often grazes zero, so the plasmon can be many eV wide, and another zero could have counted. Its energy hasn't been tested against measurement.", "The remaining notes are on the crystal's structure and ground state.", "r²SCAN puts the magnetic metals Cr, Fe and Co too low in energy beside many of their compounds, so one that has been made can seem unstable, most of all where that element is among its competing phases.", "r²SCAN can give a metal moments that are too large, or that the real one lacks, and can choose the wrong order."], "structure": {"cell": {"a": 3.582, "c": 10.648}, "sites": [["V", "2g", 0, 0, 0.3395], ["Co", "1c", 0.5, 0.5, 0], ["Co", "2e", 0, 0.5, 0.5], ["Co", "2h", 0.5, 0.5, 0.3376], ["Co", "4i", 0, 0.5, 0.173], ["Pd", "1a", 0, 0, 0]], "relaxed_in": "r²SCAN", "starting_structure": "a calculated one from the Alexandria database"}, "values": {"unscreened_plasma_energy_of_free_electrons_eV": 3.8, "least_unscreened_plasma_energy_over_polarisations_eV": 3.34, "polarisation_of_plasmon_and_onset": "across c", "lowest_plasmon_eV": 11.27, "interband_onset_eV": null, "reflectance_percent": {"450 nm": 63, "550 nm": 64, "633 nm": 66, "650 nm": 66}, "permittivity_at_633_nm": {"ε1": -7.7, "ε2": 32}, "dip_in_reflectance": {"wavelength_nm": 490, "reflectance_percent": 61}, "interband_ε2": {"0.5 eV": 95, "0.75 eV": 71, "1 eV": 54, "1.25 eV": 53, "1.5 eV": 48, "2 eV": 32, "3 eV": 22, "5 eV": 5.9}, "plasmonic_quality_−ε1/ε2_at_633_nm": 0.24, "colour_CIELAB": {"L*": 84, "a*": 2, "b*": 1, "C*": 2}, "sunlight_absorbed_by_an_opaque_piece_percent": 33, "daylight_through_a_10_nm_film_percent": 14, "width_of_hyperbolic_range_eV": 0.0, "absorption_of_a_small_sphere_in_water_um2_per_um3": {"400 to 700 nm": 9.8, "700 to 1350 nm": 3.0}, "mean_interband_ε2_from_800_to_2500_nm": 61}, "ground_state": {"method": "r²SCAN", "program": "dft", "energy_above_hull_meV_per_atom": 109, "magnetic_order": "ferrimagnetic"}, "notes_on_the_results": {"notes": ["The free electrons' plasma energy is 3.80 eV (4.0 across c and 3.3 along c). The plasmon is given for light polarised across c, where the crystal conducts best. With the transitions between bands, the lowest plasmon lies at 11.27 eV, where that polarisation's ε₁ rises through zero and ε₂, with the free electrons' part, is 1.8.", "For light polarised across c, the ε₂ of the transitions between bands is already over 1 at 0.3 eV, the lowest energy that is looked at, so no onset is given. A clear window, in which it stays under 1 just above the plasmon, is looked for only where the plasmon lies under 5 eV.", "At 633 nm, depending on the polarisation, it reflects 64% across c and 68% along c, a contrast of 4 points.", "The absorption of a small sphere of it in water has no strong, clear peak between 0.5 and 5 eV, but rises to 83 μm² per μm³ by 5 eV. The sphere's plasmon needs ε₁ near −3.5 and a small ε₂.", "From 0.86 eV to 1.46 eV, ε₁ is negative for one polarisation and positive for another. But to count as hyperbolic it has to be larger in size than ε₂ in both, and no such range is 0.05 eV wide. Within that stretch it comes nearest at 1.00 eV, where ε is −11 + 59i across c and 9.6 + 50i along c."]}, "run_times": {"this_property": ["r²SCAN single point with independent-particle optics (12 atoms, 726 k-points, 363-point k-mesh for the optics, 210 bands, k·p interpolation between the k-points, spin-polarised): 2.9 min on 16 vCPUs (Intel Xeon)."]}}